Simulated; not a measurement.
{"series": "Selective deposition: a molecule's loss from a layer of MeSO₃H [methanesulfonic acid] on bare W(110), by each co-reactant", "what_changes": "the co-reactant", "about": "These values are gathered from the members' own records, and the series may have further members that aren't given here. A pair of members is compared in the methods that have both. The methods disagree on it if two put it in opposite orders, each by more than any stated margin, and it's otherwise too close to tell if one is within that margin. Signs are counted likewise. A percentage is null where the mean size is within the margin. Agreement between methods doesn't show that they're right.", "quantities": [{"quantity": "the energy of the fastest reaction's top, from the reactants, in eV", "methods_and_checks": ["Each member is the first loss from one small, full layer, of a molecule from its better-held half (or of the nearest pairs, for a disulfide). A molecule's going back as it came is left out of the losses by heat. Which sorts were searched depends on what lies near those molecules, such as a proton of the face's, so a difference between members may be their packings' doing. A lower path, or another reaction altogether, may exist. Plane-wave PAW DFT on slabs in the DFT code. Learned potentials proposed the structures, r²SCAN+rVV10 converged them, and any other method is a single point on those. Energies have no zero-point terms. The fastest of the searched reactions is taken for each member, by transition-state theory at 250 °C and 10 Pa, so its sort can change along the series. No rate can exceed the gas's collisions with a site. A star marks what is bound to the surface, and an amorphous face is one small patch, whose sites may not be typical. A product can fall back until its by-product leaves, or until a further step uses it up, which is assumed to take a second. An H atom that splits off an arriving molecule on a metal is assumed not to return. This method's transition states missed our check against measurements: r²SCAN+rVV10 put 18 of 19, mostly of small molecules on silicon and metals, lower against the gas than experiments do, and was off by 0.38 eV on average (76% of their mean size, or 3.7 decades in a rate at 250 °C), and rev-vdW-DF2 by 0.30 eV (59%). A second check judged r²SCAN+rVV10's mean errors by pass marks that we fixed beforehand. Its measurements are mostly of small molecules, and its desorptions mostly of weakly bound ones, near 200 K. The 55 free-energy barriers to desorption from metals were 22% off, mostly too high, which passes, but is no better than guessing one value for all (rev-vdW-DF2 was 30% off, mostly too low, and misses). Without Au and Ag r²SCAN+rVV10's error is 32%, which would miss. The 31 on bare oxides and graphite were 18% off, which passes (rev-vdW-DF2 was 29% off, and misses). The 20 prefactors of desorption were 1.5 decades off, mostly too high, which only just passes, but is no better than guessing one value for all. The 16 free-energy barriers to a first reaction on metals were 26% off, mostly too low, which misses (rev-vdW-DF2 was 26% off, mostly too low, and misses). The 14 free-energy barriers to a layer's decomposition on metals were 51% off, mostly too high, which misses, and is no better than guessing one value for all (rev-vdW-DF2 was 50% off, and misses). The worst was four times too high, in a perfect layer that left its fragments no free site, and 3 more layers gave no value. The 10 chances that a precursor reacts at a collision were 4.2 decades off, too high in 8, which misses, and is no better than guessing one value for all (rev-vdW-DF2 was 4.0 decades off, too high in 8, and misses). About half of those references are our estimates from the dose that saturates a face, whereas the calculation is for its best site. The 12 chances that H₂ or CH₄ reacts at a collision with a metal were 1.6 decades off, too high in 12, which passes (rev-vdW-DF2 was 1.0 decades off, too high in 10, and passes). The 43 full layers' densities were 27% off, which misses. On metals the outcome was right for 42 of 43 molecules that react on heating, and 18 of 27 that leave whole, which misses. Another 5 of its slowest cases hadn't ended. No rate was checked for a precursor of Mo, Ru or Hf, on a native oxide, or for any precursor on a layer. These are calculated steps on ideal slabs, and no forecast of whether or where a film grows, even where the methods agree. A rule that we built on such steps called 22 of 50 published cases of selective deposition rightly (44%), where always saying “no selectivity” gets 25."], "members": [{"member": "H₂ [hydrogen]", "note": "CH₃O₃S* + H₂ → MeSO₃H + H*. A stretch of its way has no located saddle, and a higher one may lie there. In r²SCAN+rVV10 its products lie 0.37 eV above that top, which can matter more to its rate. Its cell is the wider one. The layer is crowded, in that its weakest molecule gains 2.0 eV less than a lone one in r²SCAN+rVV10. Any one molecule's loss can relieve that, so a fast loss may only thin the layer. ", "r²SCAN+rVV10": 1.01, "rev-vdW-DF2": 1.0, "optB88-vdW": 1.05}, {"member": "H₂O [water]", "note": "CH₃O₃S* + H₂O → MeSO₃H + OH*. Another proposed path, which might be lower, came to nothing in DFT. A stretch of its way has no located saddle, and a higher one may lie there. Its cell is the wider one. The face has rearranged under the bound molecule, in that 1 of its W–O bonds parted. The binding includes that, and no barrier to it was searched for. The layer is crowded, in that its weakest molecule gains 2.0 eV less than a lone one in r²SCAN+rVV10. Any one molecule's loss can relieve that, so a fast loss may only thin the layer. ", "r²SCAN+rVV10": 0.58, "rev-vdW-DF2": 0.67, "optB88-vdW": 0.59}], "agreement": {"margin": 0.03, "all methods": {"on_each_member's_sign": {"agree": 2, "disagree": 0}, "on_each_pair's_order": {"agree": 1, "disagree": 0}}, "rev-vdW-DF2 against r²SCAN+rVV10": {"on_each_member's_sign": {"agree": 2, "disagree": 0}, "on_each_pair's_order": {"agree": 1, "disagree": 0}, "mean_difference": 0.04, "mean_absolute_difference_as_percent_of_the_mean_size": 6.3, "mean_absolute_difference_in_changes_between_members_as_percent_of_their_mean_size": 23.3}, "optB88-vdW against r²SCAN+rVV10": {"on_each_member's_sign": {"agree": 2, "disagree": 0}, "on_each_pair's_order": {"agree": 1, "disagree": 0}, "mean_difference": 0.025, "mean_absolute_difference_as_percent_of_the_mean_size": 3.1, "mean_absolute_difference_in_changes_between_members_as_percent_of_their_mean_size": 7.0}}}, {"quantity": "the fastest reaction's barrier from the bound molecule, in eV", "methods_and_checks": ["Each member is the first loss from one small, full layer, of a molecule from its better-held half (or of the nearest pairs, for a disulfide). A molecule's going back as it came is left out of the losses by heat. Which sorts were searched depends on what lies near those molecules, such as a proton of the face's, so a difference between members may be their packings' doing. A lower path, or another reaction altogether, may exist. Plane-wave PAW DFT on slabs in the DFT code. Learned potentials proposed the structures, r²SCAN+rVV10 converged them, and any other method is a single point on those. Energies have no zero-point terms. The fastest of the searched reactions is taken for each member, by transition-state theory at 250 °C and 10 Pa, so its sort can change along the series. No rate can exceed the gas's collisions with a site. A star marks what is bound to the surface, and an amorphous face is one small patch, whose sites may not be typical. A product can fall back until its by-product leaves, or until a further step uses it up, which is assumed to take a second. An H atom that splits off an arriving molecule on a metal is assumed not to return. This method's transition states missed our check against measurements: r²SCAN+rVV10 put 18 of 19, mostly of small molecules on silicon and metals, lower against the gas than experiments do, and was off by 0.38 eV on average (76% of their mean size, or 3.7 decades in a rate at 250 °C), and rev-vdW-DF2 by 0.30 eV (59%). A second check judged r²SCAN+rVV10's mean errors by pass marks that we fixed beforehand. Its measurements are mostly of small molecules, and its desorptions mostly of weakly bound ones, near 200 K. The 55 free-energy barriers to desorption from metals were 22% off, mostly too high, which passes, but is no better than guessing one value for all (rev-vdW-DF2 was 30% off, mostly too low, and misses). Without Au and Ag r²SCAN+rVV10's error is 32%, which would miss. The 31 on bare oxides and graphite were 18% off, which passes (rev-vdW-DF2 was 29% off, and misses). The 20 prefactors of desorption were 1.5 decades off, mostly too high, which only just passes, but is no better than guessing one value for all. The 16 free-energy barriers to a first reaction on metals were 26% off, mostly too low, which misses (rev-vdW-DF2 was 26% off, mostly too low, and misses). The 14 free-energy barriers to a layer's decomposition on metals were 51% off, mostly too high, which misses, and is no better than guessing one value for all (rev-vdW-DF2 was 50% off, and misses). The worst was four times too high, in a perfect layer that left its fragments no free site, and 3 more layers gave no value. The 10 chances that a precursor reacts at a collision were 4.2 decades off, too high in 8, which misses, and is no better than guessing one value for all (rev-vdW-DF2 was 4.0 decades off, too high in 8, and misses). About half of those references are our estimates from the dose that saturates a face, whereas the calculation is for its best site. The 12 chances that H₂ or CH₄ reacts at a collision with a metal were 1.6 decades off, too high in 12, which passes (rev-vdW-DF2 was 1.0 decades off, too high in 10, and passes). The 43 full layers' densities were 27% off, which misses. On metals the outcome was right for 42 of 43 molecules that react on heating, and 18 of 27 that leave whole, which misses. Another 5 of its slowest cases hadn't ended. No rate was checked for a precursor of Mo, Ru or Hf, on a native oxide, or for any precursor on a layer. These are calculated steps on ideal slabs, and no forecast of whether or where a film grows, even where the methods agree. A rule that we built on such steps called 22 of 50 published cases of selective deposition rightly (44%), where always saying “no selectivity” gets 25."], "members": [{"member": "H₂ [hydrogen]", "note": "CH₃O₃S* + H₂ → MeSO₃H + H*. A stretch of its way has no located saddle, and a higher one may lie there. In r²SCAN+rVV10 its products lie 0.37 eV above that top, which can matter more to its rate. Its cell is the wider one. The layer is crowded, in that its weakest molecule gains 2.0 eV less than a lone one in r²SCAN+rVV10. Any one molecule's loss can relieve that, so a fast loss may only thin the layer. ", "r²SCAN+rVV10": 1.09, "rev-vdW-DF2": 1.08, "optB88-vdW": 1.15}, {"member": "H₂O [water]", "note": "CH₃O₃S* + H₂O → MeSO₃H + OH*. Another proposed path, which might be lower, came to nothing in DFT. A stretch of its way has no located saddle, and a higher one may lie there. Its cell is the wider one. The face has rearranged under the bound molecule, in that 1 of its W–O bonds parted. The binding includes that, and no barrier to it was searched for. The layer is crowded, in that its weakest molecule gains 2.0 eV less than a lone one in r²SCAN+rVV10. Any one molecule's loss can relieve that, so a fast loss may only thin the layer. ", "r²SCAN+rVV10": 1.93, "rev-vdW-DF2": 2.05, "optB88-vdW": 1.99}], "agreement": {"margin": 0.03, "all methods": {"on_each_member's_sign": {"agree": 2, "disagree": 0}, "on_each_pair's_order": {"agree": 1, "disagree": 0}}, "rev-vdW-DF2 against r²SCAN+rVV10": {"on_each_member's_sign": {"agree": 2, "disagree": 0}, "on_each_pair's_order": {"agree": 1, "disagree": 0}, "mean_difference": 0.055, "mean_absolute_difference_as_percent_of_the_mean_size": 4.3, "mean_absolute_difference_in_changes_between_members_as_percent_of_their_mean_size": 15.5}, "optB88-vdW against r²SCAN+rVV10": {"on_each_member's_sign": {"agree": 2, "disagree": 0}, "on_each_pair's_order": {"agree": 1, "disagree": 0}, "mean_difference": 0.06, "mean_absolute_difference_as_percent_of_the_mean_size": 4.0, "mean_absolute_difference_in_changes_between_members_as_percent_of_their_mean_size": 0.0}}}, {"quantity": "the fastest reaction's effective free-energy barrier G at 250 °C and 10 Pa, in eV, such that its rate for a site is (kT/h) exp(−G/kT)", "methods_and_checks": ["Each member is the first loss from one small, full layer, of a molecule from its better-held half (or of the nearest pairs, for a disulfide). A molecule's going back as it came is left out of the losses by heat. Which sorts were searched depends on what lies near those molecules, such as a proton of the face's, so a difference between members may be their packings' doing. A lower path, or another reaction altogether, may exist. Plane-wave PAW DFT on slabs in the DFT code. Learned potentials proposed the structures, r²SCAN+rVV10 converged them, and any other method is a single point on those. Energies have no zero-point terms. The fastest of the searched reactions is taken for each member, by transition-state theory at 250 °C and 10 Pa, so its sort can change along the series. No rate can exceed the gas's collisions with a site. A star marks what is bound to the surface, and an amorphous face is one small patch, whose sites may not be typical. A product can fall back until its by-product leaves, or until a further step uses it up, which is assumed to take a second. An H atom that splits off an arriving molecule on a metal is assumed not to return. This method's transition states missed our check against measurements: r²SCAN+rVV10 put 18 of 19, mostly of small molecules on silicon and metals, lower against the gas than experiments do, and was off by 0.38 eV on average (76% of their mean size, or 3.7 decades in a rate at 250 °C), and rev-vdW-DF2 by 0.30 eV (59%). A second check judged r²SCAN+rVV10's mean errors by pass marks that we fixed beforehand. Its measurements are mostly of small molecules, and its desorptions mostly of weakly bound ones, near 200 K. The 55 free-energy barriers to desorption from metals were 22% off, mostly too high, which passes, but is no better than guessing one value for all (rev-vdW-DF2 was 30% off, mostly too low, and misses). Without Au and Ag r²SCAN+rVV10's error is 32%, which would miss. The 31 on bare oxides and graphite were 18% off, which passes (rev-vdW-DF2 was 29% off, and misses). The 20 prefactors of desorption were 1.5 decades off, mostly too high, which only just passes, but is no better than guessing one value for all. The 16 free-energy barriers to a first reaction on metals were 26% off, mostly too low, which misses (rev-vdW-DF2 was 26% off, mostly too low, and misses). The 14 free-energy barriers to a layer's decomposition on metals were 51% off, mostly too high, which misses, and is no better than guessing one value for all (rev-vdW-DF2 was 50% off, and misses). The worst was four times too high, in a perfect layer that left its fragments no free site, and 3 more layers gave no value. The 10 chances that a precursor reacts at a collision were 4.2 decades off, too high in 8, which misses, and is no better than guessing one value for all (rev-vdW-DF2 was 4.0 decades off, too high in 8, and misses). About half of those references are our estimates from the dose that saturates a face, whereas the calculation is for its best site. The 12 chances that H₂ or CH₄ reacts at a collision with a metal were 1.6 decades off, too high in 12, which passes (rev-vdW-DF2 was 1.0 decades off, too high in 10, and passes). The 43 full layers' densities were 27% off, which misses. On metals the outcome was right for 42 of 43 molecules that react on heating, and 18 of 27 that leave whole, which misses. Another 5 of its slowest cases hadn't ended. No rate was checked for a precursor of Mo, Ru or Hf, on a native oxide, or for any precursor on a layer. These are calculated steps on ideal slabs, and no forecast of whether or where a film grows, even where the methods agree. A rule that we built on such steps called 22 of 50 published cases of selective deposition rightly (44%), where always saying “no selectivity” gets 25."], "members": [{"member": "H₂ [hydrogen]", "note": "CH₃O₃S* + H₂ → MeSO₃H + H*. A stretch of its way has no located saddle, and a higher one may lie there. In r²SCAN+rVV10 its products lie 0.37 eV above that top, which can matter more to its rate. In r²SCAN+rVV10 that rate is 10^-7.1 s⁻¹. Its cell is the wider one. The layer is crowded, in that its weakest molecule gains 2.0 eV less than a lone one in r²SCAN+rVV10. Any one molecule's loss can relieve that, so a fast loss may only thin the layer. ", "r²SCAN+rVV10": 2.09, "rev-vdW-DF2": 2.08, "optB88-vdW": 2.13}, {"member": "H₂O [water]", "note": "CH₃O₃S* + H₂O → MeSO₃H + OH*. Another proposed path, which might be lower, came to nothing in DFT. A stretch of its way has no located saddle, and a higher one may lie there. In r²SCAN+rVV10 that rate is 10^-6.0 s⁻¹. Its cell is the wider one. The face has rearranged under the bound molecule, in that 1 of its W–O bonds parted. The binding includes that, and no barrier to it was searched for. The layer is crowded, in that its weakest molecule gains 2.0 eV less than a lone one in r²SCAN+rVV10. Any one molecule's loss can relieve that, so a fast loss may only thin the layer. ", "r²SCAN+rVV10": 1.97, "rev-vdW-DF2": 2.08, "optB88-vdW": 2.02}], "agreement": {"margin": 0.05, "all methods": {"on_each_member's_sign": {"agree": 2, "disagree": 0}, "on_each_pair's_order": {"agree": 0, "disagree": 0, "too_close_to_tell": 1}}, "rev-vdW-DF2 against r²SCAN+rVV10": {"on_each_member's_sign": {"agree": 2, "disagree": 0}, "on_each_pair's_order": {"agree": 0, "disagree": 0, "too_close_to_tell": 1}, "mean_difference": 0.05, "mean_absolute_difference_as_percent_of_the_mean_size": 3.0, "mean_absolute_difference_in_changes_between_members_as_percent_of_their_mean_size": 100.0}, "optB88-vdW against r²SCAN+rVV10": {"on_each_member's_sign": {"agree": 2, "disagree": 0}, "on_each_pair's_order": {"agree": 1, "disagree": 0}, "mean_difference": 0.045, "mean_absolute_difference_as_percent_of_the_mean_size": 2.2, "mean_absolute_difference_in_changes_between_members_as_percent_of_their_mean_size": 8.3}}}]}